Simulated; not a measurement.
{"material": "amorphous Ta₀.₇Al₀.₃O₂.₂ on 4H-SiC", "family": "amorphous insulators on GaN and silicon carbide", "design": {"channel": "4H-SiC", "host": "Ta", "guest": "Al", "share": 0.3, "nitrogen": 0}, "what": "one periodic stack of amorphous Ta₀.₇Al₀.₃O₂.₂ and 4H-SiC(0001), with two interfaces", "formula": "Al9Ta21C120H24O78Si120", "method": "Quenched from the melt with the learned potential PET-MAD, and partly relaxed in r²SCAN with the channel's inner planes held. The barriers use this stack's line-up, HSE06 edges for the channel, and dielectric-dependent PBE0 edges for the vibrating glass. The channel is two mirrored halves, whose backs are capped with hydrogen and face each other across a gap.", "check_against_measurements": {"summary": "Barriers for holes were compared with 18 photoemission values from three groups, mostly of simple oxides on GaN. A change of insulator within one group's values was 0.63 eV off, against 1.03 eV for predicting no change, but among the metal oxides alone it was hardly better than predicting no change. Barriers for electrons failed the same check (1.6 eV off, no better than no change), and oxynitrides, the interface's own dipole and the other properties are unchecked.", "properties": {"barrier for holes": {"bar": "missed, with an error in a change of 0.63 eV, where 0.5 was allowed and predicting no change gives 1.03", "least_change_taken_as_resolved": "0.65 eV"}}, "failed": {"barrier for electrons": "an error in a change of 1.63 eV, against a bar of 0.50 and 1.60 for predicting no change"}}, "known_limit": "Against 12 measured cases on GaN and SiC, ten of this method's conduction edges were within about 0.8 eV, as often high as low. MgO's was about 3 eV too low, and that of an oxide of Al and Ti 1.5 eV too high. So a change in the barrier for electrons between insulators was no better than predicting none.", "caveats": ["By our own rule, a cell is partly crystallised if its cations' strongest Bragg peak is over half a perfect crystal's. Glassy ones have 0.15 to 0.4 of it, and some lie between.", "The hybrid's gaps of these glasses can miss those of real films by about 2 eV either way. Silica's is 9.9 eV against a measured 8.9 (Afanas'ev and Stesmans, 2000), and MgO's barriers on GaN are 2.3 eV for holes and 0.1 for electrons, against a measured 1.2 and 2.8 (Supardan and colleagues, 2019)."], "quench_ps": 13.8, "partly_crystallised": false, "strongest_bragg_peak_of_the_cations": 0.271, "barriers_ev": {"electrons": 0.447, "holes": 2.502}, "r2scan_gap_at_one_k_point_ev": 2.4, "largest_force_left_ev_angstrom": 0.155, "structure_from_learned_potential": {"lattice_angstrom": [[9.228, 5.328, 0.0], [-9.228, 5.328, 0.0], [0.0, 0.0, 45.486]], "sites_fractional": [["Si", 0.9989, 0.4909, 0.6037], ["Si", 0.1716, 0.8311, 0.604], ["Si", 0.0023, 0.9987, 0.6024], ["Si", 0.169, 0.3306, 0.6025], ["Si", 0.3362, 0.6681, 0.603], ["Si", 0.3321, 0.1633, 0.6003], ["Si", 0.5008, 0.499, 0.6006], ["Si", 0.6729, 0.8365, 0.6037], ["Si", 0.5032, 0.0014, 0.603], ["Si", 0.664, 0.3258, 0.6023], ["Si", 0.833, 0.6634, 0.6044], ["Si", 0.837, 0.1622, 0.601], ["C", 0.1657, 0.662, 0.5898], ["C", 0.3354, 0.998, 0.5886], ["C", 0.1676, 0.1655, 0.5878], ["C", 0.3336, 0.5002, 0.5888], ["C", 0.5031, 0.8343, 0.5895], ["C", 0.5006, 0.3314, 0.5878], ["C", 0.6687, 0.6666, 0.5894], ["C", 0.836, 0.9977, 0.5873], ["C", 0.6692, 0.1635, 0.5883], ["C", 0.8331, 0.4962, 0.5903], ["C", 0.0025, 0.8296, 0.5903], ["C", 0.0028, 0.3301, 0.5883], ["Si", 0.166, 0.6657, 0.5478], ["Si", 0.3335, 0.9992, 0.5471], ["Si", 0.1663, 0.1665, 0.5468], ["Si", 0.333, 0.5003, 0.5471], ["Si", 0.5008, 0.8338, 0.5476], ["Si", 0.5003, 0.333, 0.5467], ["Si", 0.6675, 0.6673, 0.5475], ["Si", 0.8335, 0.9994, 0.5468], ["Si", 0.6668, 0.1657, 0.547], ["Si", 0.8335, 0.4996, 0.5479], ["Si", 0.0003, 0.8323, 0.548], ["Si", 0.0008, 0.3329, 0.547], ["C", 0.1667, 0.5, 0.5334], ["C", 0.3333, 0.8333, 0.5334], ["C", 0.1667, 1.0, 0.5334], ["C", 0.3333, 0.3333, 0.5334], ["C", 0.5, 0.6667, 0.5334], ["C", 0.5, 0.1667, 0.5334], ["C", 0.6667, 0.5, 0.5334], ["C", 0.8333, 0.8333, 0.5334], ["C", 0.6667, 1.0, 0.5334], ["C", 0.8333, 0.3333, 0.5334], ["C", 0.0, 0.6667, 0.5334], ["C", 0.0, 0.1667, 0.5334], ["Si", 0.1667, 0.5, 0.4918], ["Si", 0.3333, 0.8333, 0.4918], ["Si", 0.1667, 1.0, 0.4918], ["Si", 0.3333, 0.3333, 0.4918], ["Si", 0.5, 0.6667, 0.4918], ["Si", 0.5, 0.1667, 0.4918], ["Si", 0.6667, 0.5, 0.4918], ["Si", 0.8333, 0.8333, 0.4918], ["Si", 0.6667, 1.0, 0.4918], ["Si", 0.8333, 0.3333, 0.4918], ["Si", 0.0, 0.6667, 0.4918], ["Si", 0.0, 0.1667, 0.4918], ["C", 0.1667, 0.6667, 0.4779], ["C", 0.3333, 0.0, 0.4779], ["C", 0.1667, 0.1667, 0.4779], ["C", 0.3333, 0.5, 0.4779], ["C", 0.5, 0.8333, 0.4779], ["C", 0.5, 0.3333, 0.4779], ["C", 0.6667, 0.6667, 0.4779], ["C", 0.8333, 0.0, 0.4779], ["C", 0.6667, 0.1667, 0.4779], ["C", 0.8333, 0.5, 0.4779], ["C", 0.0, 0.8333, 0.4779], ["C", 0.0, 0.3333, 0.4779], ["Si", 0.1667, 0.6667, 0.4364], ["Si", 0.3333, 0.0, 0.4364], ["Si", 0.1667, 0.1667, 0.4364], ["Si", 0.3333, 0.5, 0.4364], ["Si", 0.5, 0.8333, 0.4364], ["Si", 0.5, 0.3333, 0.4364], ["Si", 0.6667, 0.6667, 0.4364], ["Si", 0.8333, 0.0, 0.4364], ["Si", 0.6667, 0.1667, 0.4364], ["Si", 0.8333, 0.5, 0.4364], ["Si", 0.0, 0.8333, 0.4364], ["Si", 0.0, 0.3333, 0.4364], ["C", 1.0, 0.5, 0.4227], ["C", 0.1667, 0.8333, 0.4227], ["C", 0.0, 0.0, 0.4227], ["C", 0.1667, 0.3333, 0.4227], ["C", 0.3333, 0.6667, 0.4227], ["C", 0.3333, 0.1667, 0.4227], ["C", 0.5, 0.5, 0.4227], ["C", 0.6667, 0.8333, 0.4227], ["C", 0.5, 1.0, 0.4227], ["C", 0.6667, 0.3333, 0.4227], ["C", 0.8333, 0.6667, 0.4227], ["C", 0.8333, 0.1667, 0.4227], ["Si", 1.0, 0.5, 0.3811], ["Si", 0.1667, 0.8333, 0.3811], ["Si", 0.0, 0.0, 0.3811], ["Si", 0.1667, 0.3333, 0.3811], ["Si", 0.3333, 0.6667, 0.3811], ["Si", 0.3333, 0.1667, 0.3811], ["Si", 0.5, 0.5, 0.3811], ["Si", 0.6667, 0.8333, 0.3811], ["Si", 0.5, 1.0, 0.3811], ["Si", 0.6667, 0.3333, 0.3811], ["Si", 0.8333, 0.6667, 0.3811], ["Si", 0.8333, 0.1667, 0.3811], ["C", 0.1667, 0.6667, 0.3672], ["C", 0.3333, 0.0, 0.3672], ["C", 0.1667, 0.1667, 0.3672], ["C", 0.3333, 0.5, 0.3672], ["C", 0.5, 0.8333, 0.3672], ["C", 0.5, 0.3333, 0.3672], ["C", 0.6667, 0.6667, 0.3672], ["C", 0.8333, 0.0, 0.3672], ["C", 0.6667, 0.1667, 0.3672], ["C", 0.8333, 0.5, 0.3672], ["C", 0.0, 0.8333, 0.3672], ["C", 0.0, 0.3333, 0.3672], ["H", 0.1667, 0.6667, 0.3437], ["H", 0.3333, 0.0, 0.3437], ["H", 0.1667, 0.1667, 0.3437], ["H", 0.3333, 0.5, 0.3437], ["H", 0.5, 0.8333, 0.3437], ["H", 0.5, 0.3333, 0.3437], ["H", 0.6667, 0.6667, 0.3437], ["H", 0.8333, 0.0, 0.3437], ["H", 0.6667, 0.1667, 0.3437], ["H", 0.8333, 0.5, 0.3437], ["H", 0.0, 0.8333, 0.3437], ["H", 0.0, 0.3333, 0.3437], ["Si", 0.001, 0.5065, 0.0001], ["Si", 0.1652, 0.8385, 0.0], ["Si", 0.9979, 0.0032, 0.002], ["Si", 0.1675, 0.3422, 0.9995], ["Si", 0.3345, 0.6689, 0.0008], ["Si", 0.3349, 0.1721, 0.999], ["Si", 0.4959, 0.5013, 0.002], ["Si", 0.6683, 0.8445, 0.9979], ["Si", 0.4986, 0.9991, 0.9962], ["Si", 0.6666, 0.3402, 0.9989], ["Si", 0.8363, 0.6743, 0.9999], ["Si", 0.8423, 0.174, 0.9979], ["C", 0.1684, 0.672, 0.0137], ["C", 0.3359, 0.0053, 0.0122], ["C", 0.1683, 0.1729, 0.0126], ["C", 0.3321, 0.5026, 0.0152], ["C", 0.5008, 0.8374, 0.0131], ["C", 0.5005, 0.3363, 0.0142], ["C", 0.6661, 0.6727, 0.012], ["C", 0.8322, 0.0054, 0.0142], ["C", 0.6685, 0.1703, 0.0103], ["C", 0.8327, 0.5047, 0.0133], ["C", 0.0, 0.8378, 0.0152], ["C", 0.0016, 0.3391, 0.014], ["Si", 0.167, 0.6676, 0.0552], ["Si", 0.3343, 0.001, 0.0544], ["Si", 0.1673, 0.1681, 0.0549], ["Si", 0.3326, 0.5001, 0.056], ["Si", 0.5005, 0.8345, 0.0548], ["Si", 0.5001, 0.3334, 0.0555], ["Si", 0.6668, 0.6685, 0.0547], ["Si", 0.8324, 0.0009, 0.0553], ["Si", 0.667, 0.167, 0.0538], ["Si", 0.833, 0.5005, 0.055], ["Si", 0.9999, 0.8338, 0.0558], ["Si", 0.0001, 0.3339, 0.0552], ["C", 0.1667, 0.5, 0.0691], ["C", 0.3333, 0.8333, 0.0691], ["C", 0.1667, 1.0, 0.0691], ["C", 0.3333, 0.3333, 0.0691], ["C", 0.5, 0.6667, 0.0691], ["C", 0.5, 0.1667, 0.0691], ["C", 0.6667, 0.5, 0.0691], ["C", 0.8333, 0.8333, 0.0691], ["C", 0.6667, 1.0, 0.0691], ["C", 0.8333, 0.3333, 0.0691], ["C", 0.0, 0.6667, 0.0691], ["C", 0.0, 0.1667, 0.0691], ["Si", 0.1667, 0.5, 0.1107], ["Si", 0.3333, 0.8333, 0.1107], ["Si", 0.1667, 1.0, 0.1107], ["Si", 0.3333, 0.3333, 0.1107], ["Si", 0.5, 0.6667, 0.1107], ["Si", 0.5, 0.1667, 0.1107], ["Si", 0.6667, 0.5, 0.1107], ["Si", 0.8333, 0.8333, 0.1107], ["Si", 0.6667, 1.0, 0.1107], ["Si", 0.8333, 0.3333, 0.1107], ["Si", 0.0, 0.6667, 0.1107], ["Si", 0.0, 0.1667, 0.1107], ["C", 0.1667, 0.6667, 0.1246], ["C", 0.3333, 0.0, 0.1246], ["C", 0.1667, 0.1667, 0.1246], ["C", 0.3333, 0.5, 0.1246], ["C", 0.5, 0.8333, 0.1246], ["C", 0.5, 0.3333, 0.1246], ["C", 0.6667, 0.6667, 0.1246], ["C", 0.8333, 0.0, 0.1246], ["C", 0.6667, 0.1667, 0.1246], ["C", 0.8333, 0.5, 0.1246], ["C", 0.0, 0.8333, 0.1246], ["C", 0.0, 0.3333, 0.1246], ["Si", 0.1667, 0.6667, 0.1661], ["Si", 0.3333, 0.0, 0.1661], ["Si", 0.1667, 0.1667, 0.1661], ["Si", 0.3333, 0.5, 0.1661], ["Si", 0.5, 0.8333, 0.1661], ["Si", 0.5, 0.3333, 0.1661], ["Si", 0.6667, 0.6667, 0.1661], ["Si", 0.8333, 0.0, 0.1661], ["Si", 0.6667, 0.1667, 0.1661], ["Si", 0.8333, 0.5, 0.1661], ["Si", 0.0, 0.8333, 0.1661], ["Si", 0.0, 0.3333, 0.1661], ["C", 1.0, 0.5, 0.1798], ["C", 0.1667, 0.8333, 0.1798], ["C", 0.0, 0.0, 0.1798], ["C", 0.1667, 0.3333, 0.1798], ["C", 0.3333, 0.6667, 0.1798], ["C", 0.3333, 0.1667, 0.1798], ["C", 0.5, 0.5, 0.1798], ["C", 0.6667, 0.8333, 0.1798], ["C", 0.5, 1.0, 0.1798], ["C", 0.6667, 0.3333, 0.1798], ["C", 0.8333, 0.6667, 0.1798], ["C", 0.8333, 0.1667, 0.1798], ["Si", 1.0, 0.5, 0.2214], ["Si", 0.1667, 0.8333, 0.2214], ["Si", 0.0, 0.0, 0.2214], ["Si", 0.1667, 0.3333, 0.2214], ["Si", 0.3333, 0.6667, 0.2214], ["Si", 0.3333, 0.1667, 0.2214], ["Si", 0.5, 0.5, 0.2214], ["Si", 0.6667, 0.8333, 0.2214], ["Si", 0.5, 1.0, 0.2214], ["Si", 0.6667, 0.3333, 0.2214], ["Si", 0.8333, 0.6667, 0.2214], ["Si", 0.8333, 0.1667, 0.2214], ["C", 0.1667, 0.6667, 0.2353], ["C", 0.3333, 0.0, 0.2353], ["C", 0.1667, 0.1667, 0.2353], ["C", 0.3333, 0.5, 0.2353], ["C", 0.5, 0.8333, 0.2353], ["C", 0.5, 0.3333, 0.2353], ["C", 0.6667, 0.6667, 0.2353], ["C", 0.8333, 0.0, 0.2353], ["C", 0.6667, 0.1667, 0.2353], ["C", 0.8333, 0.5, 0.2353], ["C", 0.0, 0.8333, 0.2353], ["C", 0.0, 0.3333, 0.2353], ["H", 0.1667, 0.6667, 0.2588], ["H", 0.3333, 0.0, 0.2588], ["H", 0.1667, 0.1667, 0.2588], ["H", 0.3333, 0.5, 0.2588], ["H", 0.5, 0.8333, 0.2588], ["H", 0.5, 0.3333, 0.2588], ["H", 0.6667, 0.6667, 0.2588], ["H", 0.8333, 0.0, 0.2588], ["H", 0.6667, 0.1667, 0.2588], ["H", 0.8333, 0.5, 0.2588], ["H", 0.0, 0.8333, 0.2588], ["H", 0.0, 0.3333, 0.2588], ["O", 0.7085, 0.0318, 0.9157], ["Ta", 0.5625, 0.1793, 0.6732], ["O", 0.7815, 0.0146, 0.8521], ["Ta", 0.9965, 0.7611, 0.9338], ["O", 0.7532, 0.8319, 0.7424], ["O", 0.7503, 0.8214, 0.912], ["O", 0.2472, 0.6761, 0.8035], ["Ta", 0.7707, 0.683, 0.6799], ["O", 0.5731, 0.1571, 0.7226], ["O", 0.4234, 0.9091, 0.8984], ["O", 0.9894, 0.4555, 0.6391], ["O", 0.2845, 0.3354, 0.6976], ["O", 0.0269, 0.0419, 0.7424], ["O", 0.9835, 0.1668, 0.9067], ["Ta", 0.9431, 0.3129, 0.6707], ["O", 0.233, 0.5248, 0.8608], ["O", 0.2643, 0.993, 0.7428], ["O", 0.2928, 0.3454, 0.9118], ["Ta", 0.155, 0.3331, 0.8807], ["O", 0.767, 0.2756, 0.6841], ["O", 0.17, 0.3692, 0.963], ["O", 0.2611, 0.4914, 0.745], ["O", 0.0539, 0.588, 0.7522], ["Al", 0.7096, 0.6501, 0.8988], ["O", 0.7117, 0.6891, 0.8608], ["O", 0.1926, 0.0801, 0.8009], ["Al", 0.0056, 0.3696, 0.9441], ["O", 0.0153, 0.9298, 0.9183], ["O", 0.9739, 0.3045, 0.8629], ["O", 0.8487, 0.6881, 0.9643], ["O", 0.8219, 0.656, 0.6404], ["O", 0.508, 0.0063, 0.7669], ["O", 0.9317, 0.1385, 0.6868], ["O", 0.8562, 0.6287, 0.9074], ["O", 0.5393, 0.5379, 0.749], ["O", 0.8692, 0.3409, 0.9157], ["O", 0.8806, 0.1879, 0.9622], ["O", 0.3463, 0.6549, 0.9653], ["Al", 0.671, 0.0688, 0.8323], ["O", 0.0644, 0.4481, 0.6982], ["O", 0.4912, 0.9785, 0.9607], ["O", 0.9739, 0.5202, 0.8169], ["O", 0.5527, 0.5109, 0.9162], ["Al", 0.1442, 0.5903, 0.8348], ["O", 0.222, 0.7696, 0.7003], ["O", 0.5026, 0.3095, 0.6808], ["O", 0.3423, 0.0658, 0.8543], ["O", 0.1693, 0.4915, 0.9157], ["Ta", 0.1158, 0.9739, 0.767], ["Ta", 0.2645, 0.7042, 0.8931], ["O", 0.7493, 0.5803, 0.7873], ["Ta", 0.3444, 0.8281, 0.6658], ["Ta", 0.6782, 0.6993, 0.7717], ["O", 0.3246, 0.1679, 0.6366], ["Ta", 0.7048, 0.1761, 0.7596], ["O", 0.4418, 0.703, 0.9145], ["O", 0.0205, 0.9345, 0.8485], ["O", 0.6971, 0.8561, 0.6389], ["O", 0.4997, 0.2093, 0.9076], ["Ta", 0.4234, 0.8116, 0.7897], ["O", 0.1405, 0.7224, 0.9167], ["O", 0.3524, 0.7767, 0.7471], ["Al", 0.2005, 0.0759, 0.8403], ["O", 0.9999, 0.0052, 0.6375], ["O", 0.7956, 0.3793, 0.7622], ["O", 0.9793, 0.9994, 0.9668], ["O", 0.0118, 0.7792, 0.7772], ["O", 0.1843, 0.3292, 0.6391], ["O", 0.6775, 0.8748, 0.9616], ["O", 0.4992, 0.0068, 0.6399], ["O", 0.9978, 0.5034, 0.9646], ["O", 0.5124, 0.9183, 0.6929], ["Al", 0.872, 0.0032, 0.7213], ["O", 0.8596, 0.6305, 0.7047], ["O", 0.3501, 0.192, 0.9626], ["O", 0.574, 0.5806, 0.6907], ["O", 0.1459, 0.8379, 0.9651], ["O", 0.197, 0.2317, 0.8546], ["Ta", 0.4103, 0.5116, 0.7176], ["O", 0.5196, 0.7089, 0.7888], ["Ta", 0.1878, 0.5978, 0.7251], ["Ta", 0.4982, 0.3258, 0.9367], ["O", 0.7417, 0.1566, 0.7993], ["O", 0.2018, 0.8346, 0.6394], ["O", 0.8475, 0.1557, 0.6371], ["O", 0.6412, 0.2927, 0.6372], ["O", 0.3594, 0.6336, 0.6979], ["Ta", 0.3559, 0.5218, 0.9365], ["O", 0.5049, 0.9197, 0.8236], ["O", 0.188, 0.733, 0.8591], ["O", 0.7976, 0.8449, 0.8034], ["O", 0.4849, 0.4854, 0.6367], ["O", 0.6462, 0.1536, 0.8646], ["Ta", 0.4099, 0.9612, 0.7249], ["O", 0.3653, 0.0259, 0.6849], ["O", 0.8059, 0.1106, 0.7391], ["O", 0.8377, 0.883, 0.6887], ["Al", 0.8562, 0.9995, 0.6572], ["Ta", 0.8174, 0.1968, 0.8896], ["Ta", 0.8277, 0.8677, 0.8433], ["O", 0.6474, 0.3512, 0.9623], ["Ta", 0.9157, 0.5618, 0.7817], ["O", 0.3462, 0.6892, 0.639], ["Ta", 0.3515, 0.3278, 0.6592], ["Al", 0.5399, 0.8966, 0.9324], ["O", 0.4672, 0.4798, 0.9659], ["Ta", 0.87, 0.9886, 0.933], ["Al", 0.4596, 0.0761, 0.8802]]}, "structure_after_r2scan": {"lattice_angstrom": [[9.228, 5.328, 0.0], [-9.228, 5.328, 0.0], [0.0, 0.0, 45.486]], "sites_fractional": [["Si", 0.9983, 0.4906, 0.6036], ["Si", 0.1717, 0.8305, 0.6044], ["Si", 0.003, 0.9987, 0.6026], ["Si", 0.17, 0.3311, 0.6023], ["Si", 0.3366, 0.6677, 0.6027], ["Si", 0.3328, 0.1639, 0.6006], ["Si", 0.5015, 0.4987, 0.6], ["Si", 0.6734, 0.8352, 0.6037], ["Si", 0.5029, 0.0001, 0.6033], ["Si", 0.6638, 0.326, 0.6021], ["Si", 0.8332, 0.6632, 0.604], ["Si", 0.8366, 0.1619, 0.601], ["C", 0.1655, 0.6614, 0.59], ["C", 0.3355, 0.998, 0.5891], ["C", 0.168, 0.1651, 0.588], ["C", 0.3343, 0.5004, 0.5886], ["C", 0.504, 0.8341, 0.5897], ["C", 0.5007, 0.3309, 0.5877], ["C", 0.6689, 0.6664, 0.5891], ["C", 0.8362, 0.9974, 0.5876], ["C", 0.669, 0.1631, 0.5886], ["C", 0.833, 0.496, 0.5902], ["C", 0.0031, 0.8298, 0.5905], ["C", 0.0029, 0.3299, 0.5885], ["Si", 0.1659, 0.6655, 0.5478], ["Si", 0.3335, 0.9993, 0.5473], ["Si", 0.1664, 0.1664, 0.5469], ["Si", 0.3329, 0.5002, 0.547], ["Si", 0.5011, 0.8339, 0.5477], ["Si", 0.5002, 0.3328, 0.5466], ["Si", 0.6674, 0.6672, 0.5474], ["Si", 0.8336, 0.9993, 0.5469], ["Si", 0.6667, 0.1654, 0.5471], ["Si", 0.8334, 0.4995, 0.5478], ["Si", 0.0007, 0.8324, 0.548], ["Si", 0.0009, 0.3328, 0.5471], ["C", 0.1667, 0.5, 0.5334], ["C", 0.3333, 0.8333, 0.5334], ["C", 0.1667, 1.0, 0.5334], ["C", 0.3333, 0.3333, 0.5334], ["C", 0.5, 0.6667, 0.5334], ["C", 0.5, 0.1667, 0.5334], ["C", 0.6667, 0.5, 0.5334], ["C", 0.8333, 0.8333, 0.5334], ["C", 0.6667, 1.0, 0.5334], ["C", 0.8333, 0.3333, 0.5334], ["C", 0.0, 0.6667, 0.5334], ["C", 0.0, 0.1667, 0.5334], ["Si", 0.1667, 0.5, 0.4918], ["Si", 0.3333, 0.8333, 0.4918], ["Si", 0.1667, 1.0, 0.4918], ["Si", 0.3333, 0.3333, 0.4918], ["Si", 0.5, 0.6667, 0.4918], ["Si", 0.5, 0.1667, 0.4918], ["Si", 0.6667, 0.5, 0.4918], ["Si", 0.8333, 0.8333, 0.4918], ["Si", 0.6667, 1.0, 0.4918], ["Si", 0.8333, 0.3333, 0.4918], ["Si", 0.0, 0.6667, 0.4918], ["Si", 0.0, 0.1667, 0.4918], ["C", 0.1667, 0.6667, 0.4779], ["C", 0.3333, 0.0, 0.4779], ["C", 0.1667, 0.1667, 0.4779], ["C", 0.3333, 0.5, 0.4779], ["C", 0.5, 0.8333, 0.4779], ["C", 0.5, 0.3333, 0.4779], ["C", 0.6667, 0.6667, 0.4779], ["C", 0.8333, 0.0, 0.4779], ["C", 0.6667, 0.1667, 0.4779], ["C", 0.8333, 0.5, 0.4779], ["C", 0.0, 0.8333, 0.4779], ["C", 0.0, 0.3333, 0.4779], ["Si", 0.1667, 0.6667, 0.4364], ["Si", 0.3333, 0.0, 0.4364], ["Si", 0.1667, 0.1667, 0.4364], ["Si", 0.3333, 0.5, 0.4364], ["Si", 0.5, 0.8333, 0.4364], ["Si", 0.5, 0.3333, 0.4364], ["Si", 0.6667, 0.6667, 0.4364], ["Si", 0.8333, 0.0, 0.4364], ["Si", 0.6667, 0.1667, 0.4364], ["Si", 0.8333, 0.5, 0.4364], ["Si", 0.0, 0.8333, 0.4364], ["Si", 0.0, 0.3333, 0.4364], ["C", 1.0, 0.5, 0.4227], ["C", 0.1667, 0.8333, 0.4227], ["C", 0.0, 0.0, 0.4227], ["C", 0.1667, 0.3333, 0.4227], ["C", 0.3333, 0.6667, 0.4227], ["C", 0.3333, 0.1667, 0.4227], ["C", 0.5, 0.5, 0.4227], ["C", 0.6667, 0.8333, 0.4227], ["C", 0.5, 1.0, 0.4227], ["C", 0.6667, 0.3333, 0.4227], ["C", 0.8333, 0.6667, 0.4227], ["C", 0.8333, 0.1667, 0.4227], ["Si", 1.0, 0.5, 0.3811], ["Si", 0.1667, 0.8333, 0.3811], ["Si", 0.0, 0.0, 0.3811], ["Si", 0.1667, 0.3333, 0.3811], ["Si", 0.3333, 0.6667, 0.3811], ["Si", 0.3333, 0.1667, 0.3811], ["Si", 0.5, 0.5, 0.3811], ["Si", 0.6667, 0.8333, 0.3811], ["Si", 0.5, 1.0, 0.3811], ["Si", 0.6667, 0.3333, 0.3811], ["Si", 0.8333, 0.6667, 0.3811], ["Si", 0.8333, 0.1667, 0.3811], ["C", 0.1667, 0.6667, 0.3672], ["C", 0.3333, 0.0, 0.3672], ["C", 0.1667, 0.1667, 0.3672], ["C", 0.3333, 0.5, 0.3672], ["C", 0.5, 0.8333, 0.3672], ["C", 0.5, 0.3333, 0.3672], ["C", 0.6667, 0.6667, 0.3672], ["C", 0.8333, 0.0, 0.3672], ["C", 0.6667, 0.1667, 0.3672], ["C", 0.8333, 0.5, 0.3672], ["C", 0.0, 0.8333, 0.3672], ["C", 0.0, 0.3333, 0.3672], ["H", 0.1667, 0.6667, 0.3437], ["H", 0.3333, 0.0, 0.3437], ["H", 0.1667, 0.1667, 0.3437], ["H", 0.3333, 0.5, 0.3437], ["H", 0.5, 0.8333, 0.3437], ["H", 0.5, 0.3333, 0.3437], ["H", 0.6667, 0.6667, 0.3437], ["H", 0.8333, 0.0, 0.3437], ["H", 0.6667, 0.1667, 0.3437], ["H", 0.8333, 0.5, 0.3437], ["H", 0.0, 0.8333, 0.3437], ["H", 0.0, 0.3333, 0.3437], ["Si", 0.9987, 0.5043, 0.0004], ["Si", 0.1624, 0.8356, 0.0], ["Si", 0.9953, 0.0008, 0.0019], ["Si", 0.1648, 0.3396, 0.0], ["Si", 0.3326, 0.6665, 0.001], ["Si", 0.3323, 0.1694, 0.9993], ["Si", 0.4935, 0.4986, 0.0022], ["Si", 0.6662, 0.8411, 0.9985], ["Si", 0.4961, 0.9962, 0.9968], ["Si", 0.6647, 0.3374, 0.9996], ["Si", 0.8332, 0.6711, 0.0004], ["Si", 0.8392, 0.1715, 0.9984], ["C", 0.1667, 0.6699, 0.0136], ["C", 0.333, 0.0024, 0.0122], ["C", 0.1657, 0.1704, 0.0126], ["C", 0.3303, 0.5006, 0.0153], ["C", 0.4989, 0.8349, 0.0134], ["C", 0.4984, 0.3342, 0.0144], ["C", 0.6636, 0.6698, 0.0122], ["C", 0.8303, 0.0031, 0.0143], ["C", 0.6661, 0.1678, 0.0106], ["C", 0.8309, 0.5025, 0.0136], ["C", 0.9978, 0.8358, 0.0151], ["C", 0.9993, 0.3372, 0.0142], ["Si", 0.1668, 0.6672, 0.0551], ["Si", 0.3336, 0.0004, 0.0545], ["Si", 0.1668, 0.1676, 0.055], ["Si", 0.3323, 0.4998, 0.056], ["Si", 0.5002, 0.8339, 0.0549], ["Si", 0.4997, 0.333, 0.0556], ["Si", 0.6662, 0.6678, 0.0548], ["Si", 0.8321, 0.0004, 0.0554], ["Si", 0.6666, 0.1665, 0.054], ["Si", 0.8327, 0.5001, 0.0552], ["Si", 0.9996, 0.8335, 0.0558], ["Si", 0.9998, 0.3338, 0.0553], ["C", 0.1667, 0.5, 0.0691], ["C", 0.3333, 0.8333, 0.0691], ["C", 0.1667, 1.0, 0.0691], ["C", 0.3333, 0.3333, 0.0691], ["C", 0.5, 0.6667, 0.0691], ["C", 0.5, 0.1667, 0.0691], ["C", 0.6667, 0.5, 0.0691], ["C", 0.8333, 0.8333, 0.0691], ["C", 0.6667, 1.0, 0.0691], ["C", 0.8333, 0.3333, 0.0691], ["C", 0.0, 0.6667, 0.0691], ["C", 0.0, 0.1667, 0.0691], ["Si", 0.1667, 0.5, 0.1107], ["Si", 0.3333, 0.8333, 0.1107], ["Si", 0.1667, 1.0, 0.1107], ["Si", 0.3333, 0.3333, 0.1107], ["Si", 0.5, 0.6667, 0.1107], ["Si", 0.5, 0.1667, 0.1107], ["Si", 0.6667, 0.5, 0.1107], ["Si", 0.8333, 0.8333, 0.1107], ["Si", 0.6667, 1.0, 0.1107], ["Si", 0.8333, 0.3333, 0.1107], ["Si", 0.0, 0.6667, 0.1107], ["Si", 0.0, 0.1667, 0.1107], ["C", 0.1667, 0.6667, 0.1246], ["C", 0.3333, 0.0, 0.1246], ["C", 0.1667, 0.1667, 0.1246], ["C", 0.3333, 0.5, 0.1246], ["C", 0.5, 0.8333, 0.1246], ["C", 0.5, 0.3333, 0.1246], ["C", 0.6667, 0.6667, 0.1246], ["C", 0.8333, 0.0, 0.1246], ["C", 0.6667, 0.1667, 0.1246], ["C", 0.8333, 0.5, 0.1246], ["C", 0.0, 0.8333, 0.1246], ["C", 0.0, 0.3333, 0.1246], ["Si", 0.1667, 0.6667, 0.1661], ["Si", 0.3333, 0.0, 0.1661], ["Si", 0.1667, 0.1667, 0.1661], ["Si", 0.3333, 0.5, 0.1661], ["Si", 0.5, 0.8333, 0.1661], ["Si", 0.5, 0.3333, 0.1661], ["Si", 0.6667, 0.6667, 0.1661], ["Si", 0.8333, 0.0, 0.1661], ["Si", 0.6667, 0.1667, 0.1661], ["Si", 0.8333, 0.5, 0.1661], ["Si", 0.0, 0.8333, 0.1661], ["Si", 0.0, 0.3333, 0.1661], ["C", 1.0, 0.5, 0.1798], ["C", 0.1667, 0.8333, 0.1798], ["C", 0.0, 0.0, 0.1798], ["C", 0.1667, 0.3333, 0.1798], ["C", 0.3333, 0.6667, 0.1798], ["C", 0.3333, 0.1667, 0.1798], ["C", 0.5, 0.5, 0.1798], ["C", 0.6667, 0.8333, 0.1798], ["C", 0.5, 1.0, 0.1798], ["C", 0.6667, 0.3333, 0.1798], ["C", 0.8333, 0.6667, 0.1798], ["C", 0.8333, 0.1667, 0.1798], ["Si", 1.0, 0.5, 0.2214], ["Si", 0.1667, 0.8333, 0.2214], ["Si", 0.0, 0.0, 0.2214], ["Si", 0.1667, 0.3333, 0.2214], ["Si", 0.3333, 0.6667, 0.2214], ["Si", 0.3333, 0.1667, 0.2214], ["Si", 0.5, 0.5, 0.2214], ["Si", 0.6667, 0.8333, 0.2214], ["Si", 0.5, 1.0, 0.2214], ["Si", 0.6667, 0.3333, 0.2214], ["Si", 0.8333, 0.6667, 0.2214], ["Si", 0.8333, 0.1667, 0.2214], ["C", 0.1667, 0.6667, 0.2353], ["C", 0.3333, 0.0, 0.2353], ["C", 0.1667, 0.1667, 0.2353], ["C", 0.3333, 0.5, 0.2353], ["C", 0.5, 0.8333, 0.2353], ["C", 0.5, 0.3333, 0.2353], ["C", 0.6667, 0.6667, 0.2353], ["C", 0.8333, 0.0, 0.2353], ["C", 0.6667, 0.1667, 0.2353], ["C", 0.8333, 0.5, 0.2353], ["C", 0.0, 0.8333, 0.2353], ["C", 0.0, 0.3333, 0.2353], ["H", 0.1667, 0.6667, 0.2588], ["H", 0.3333, 0.0, 0.2588], ["H", 0.1667, 0.1667, 0.2588], ["H", 0.3333, 0.5, 0.2588], ["H", 0.5, 0.8333, 0.2588], ["H", 0.5, 0.3333, 0.2588], ["H", 0.6667, 0.6667, 0.2588], ["H", 0.8333, 0.0, 0.2588], ["H", 0.6667, 0.1667, 0.2588], ["H", 0.8333, 0.5, 0.2588], ["H", 0.0, 0.8333, 0.2588], ["H", 0.0, 0.3333, 0.2588], ["O", 0.7003, 0.0223, 0.9164], ["Ta", 0.5581, 0.1815, 0.6726], ["O", 0.7648, 0.0006, 0.8534], ["Ta", 0.9882, 0.7498, 0.9343], ["O", 0.7519, 0.8387, 0.7429], ["O", 0.7423, 0.8109, 0.9114], ["O", 0.2382, 0.6667, 0.8034], ["Ta", 0.7585, 0.6872, 0.6776], ["O", 0.5688, 0.1584, 0.7242], ["O", 0.415, 0.9014, 0.8997], ["O", 0.9852, 0.4545, 0.6393], ["O", 0.283, 0.3396, 0.6973], ["O", 0.0245, 0.0451, 0.7432], ["O", 0.973, 0.1573, 0.9069], ["Ta", 0.9376, 0.3119, 0.6704], ["O", 0.2197, 0.5175, 0.8614], ["O", 0.2619, 0.9959, 0.7443], ["O", 0.2827, 0.3389, 0.9117], ["Ta", 0.1434, 0.3246, 0.8812], ["O", 0.7597, 0.2674, 0.6843], ["O", 0.1657, 0.3661, 0.9634], ["O", 0.2514, 0.498, 0.7436], ["O", 0.0374, 0.5868, 0.7515], ["Al", 0.702, 0.6391, 0.8986], ["O", 0.7029, 0.6767, 0.8606], ["O", 0.1845, 0.0744, 0.8024], ["Al", 0.9991, 0.3647, 0.9447], ["O", 0.0054, 0.9177, 0.9186], ["O", 0.9608, 0.2933, 0.8635], ["O", 0.8415, 0.6821, 0.9646], ["O", 0.8211, 0.6564, 0.6399], ["O", 0.5054, 0.0009, 0.7669], ["O", 0.9334, 0.1412, 0.687], ["O", 0.8468, 0.6159, 0.908], ["O", 0.5318, 0.5466, 0.747], ["O", 0.8599, 0.332, 0.9167], ["O", 0.8766, 0.1852, 0.9628], ["O", 0.3453, 0.6519, 0.9653], ["Al", 0.6589, 0.0572, 0.8329], ["O", 0.0498, 0.4476, 0.6988], ["O", 0.4876, 0.9732, 0.9614], ["O", 0.9647, 0.5233, 0.8182], ["O", 0.5451, 0.5006, 0.9162], ["Al", 0.1367, 0.588, 0.8351], ["O", 0.2134, 0.7748, 0.7], ["O", 0.5027, 0.3134, 0.6821], ["O", 0.3303, 0.0596, 0.8563], ["O", 0.1604, 0.4837, 0.9161], ["Ta", 0.1104, 0.9742, 0.7679], ["Ta", 0.2574, 0.6964, 0.8932], ["O", 0.7388, 0.5769, 0.7866], ["Ta", 0.3436, 0.8226, 0.6661], ["Ta", 0.6729, 0.7005, 0.771], ["O", 0.3296, 0.1718, 0.6372], ["Ta", 0.7011, 0.1723, 0.7605], ["O", 0.4346, 0.6941, 0.9145], ["O", 0.0098, 0.9299, 0.85], ["O", 0.6993, 0.8527, 0.6392], ["O", 0.4973, 0.1997, 0.909], ["Ta", 0.4133, 0.8059, 0.7896], ["O", 0.1323, 0.7124, 0.9167], ["O", 0.337, 0.7757, 0.7474], ["Al", 0.1898, 0.0693, 0.8416], ["O", 0.0013, 0.0065, 0.6378], ["O", 0.786, 0.3738, 0.765], ["O", 0.9754, 0.9962, 0.9665], ["O", 0.0037, 0.7792, 0.7777], ["O", 0.1873, 0.3322, 0.639], ["O", 0.674, 0.8676, 0.9618], ["O", 0.499, 0.0033, 0.6405], ["O", 0.9938, 0.5009, 0.9648], ["O", 0.5072, 0.9135, 0.6946], ["Al", 0.8726, 0.0078, 0.7214], ["O", 0.8367, 0.6279, 0.7035], ["O", 0.3471, 0.1885, 0.9629], ["O", 0.5596, 0.5874, 0.6883], ["O", 0.1398, 0.8319, 0.965], ["O", 0.1874, 0.226, 0.8549], ["Ta", 0.4001, 0.5195, 0.716], ["O", 0.5142, 0.7085, 0.7885], ["Ta", 0.174, 0.6028, 0.7244], ["Ta", 0.4977, 0.3196, 0.9375], ["O", 0.7344, 0.146, 0.8001], ["O", 0.2015, 0.8323, 0.6399], ["O", 0.8455, 0.1538, 0.6374], ["O", 0.6397, 0.2944, 0.6372], ["O", 0.342, 0.6368, 0.6954], ["Ta", 0.3487, 0.5136, 0.9369], ["O", 0.4909, 0.9121, 0.8238], ["O", 0.1863, 0.7321, 0.8592], ["O", 0.789, 0.8396, 0.8041], ["O", 0.4887, 0.4858, 0.6362], ["O", 0.6344, 0.1432, 0.8651], ["Ta", 0.4054, 0.9639, 0.7252], ["O", 0.365, 0.0277, 0.6852], ["O", 0.8071, 0.1144, 0.7395], ["O", 0.833, 0.8856, 0.6891], ["Al", 0.8579, 0.0019, 0.6571], ["Ta", 0.8056, 0.1887, 0.8903], ["Ta", 0.8164, 0.8582, 0.8441], ["O", 0.6473, 0.3479, 0.9629], ["Ta", 0.9064, 0.5606, 0.7825], ["O", 0.3468, 0.6875, 0.6388], ["Ta", 0.354, 0.3323, 0.6591], ["Al", 0.5307, 0.8884, 0.933], ["O", 0.4622, 0.4739, 0.966], ["Ta", 0.8609, 0.9772, 0.9332], ["Al", 0.4502, 0.0673, 0.8812]]}, "definitions": "The barrier for holes is the channel's valence edge less the insulator's, and that for electrons is the insulator's conduction edge less the channel's. By our own rule, the glass's valence edge passes over one filled level for every 20 anions, which in oxides usually puts it 0.2 to 0.7 eV under the highest, and with nitrogen can put it further. Its conduction edge passes over up to as many empty levels that are spread over fewer than ten atoms.", "run_times": ["r²SCAN and HSE06 on the channel's crystal (8 atoms): 8 s on 16 vCPUs (Intel Xeon).", "melt, quench and vibrations of the glass with PET-MAD, 6 runs (96 atoms): 1,826 to 2,094 s each on 4 vCPUs (AMD EPYC).", "r²SCAN relaxation of the glass in the DFT code, 6 runs (96 atoms): 164 to 780 s each on 16 vCPUs (AMD EPYC).", "levels of the glass in the DFT code, once with HSE06 and twice with dielectric-dependent PBE0, 6 runs (96 atoms): 174 to 640 s each on 16 vCPUs (AMD EPYC, Intel Xeon).", "melt and quench of the insulator on the channel with PET-MAD, 10 runs (276 atoms): 611 to 3,280 s each on 16 vCPUs (AMD EPYC, Intel Xeon).", "r²SCAN relaxation of the stack in the DFT code, 10 runs (372 atoms): 207 to 531 s each on 16 vCPUs (AMD EPYC, Intel Xeon)."]}